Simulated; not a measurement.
{"material": "amorphous LuScO₃ on GaN", "family": "amorphous insulators on GaN and silicon carbide", "design": {"channel": "GaN", "host": "Lu", "guest": "Sc", "share": 0.5, "nitrogen": 0}, "what": "one cell of amorphous LuScO₃", "formula": "Lu21Sc21O63", "method": "Quenched from the melt with the learned potential PET-MAD, which also gave the vibrations, and relaxed with its cell in r²SCAN (our DFT code). The gap with vibrations is from one snapshot, so its difference from the gap at rest is noisy. A gap is at Γ. It passes over one filled level for every 20 anions, and up to as many empty ones that are spread over fewer than ten atoms. The optical permittivity is from r²SCAN in VASP.", "check_against_measurements": {"summary": "Barriers for holes were compared with 18 photoemission values from three groups, mostly of simple oxides on GaN. A change of insulator within one group's values was 0.63 eV off, against 1.03 eV for predicting no change, but among the metal oxides alone it was hardly better than predicting no change. Barriers for electrons failed the same check (1.6 eV off, no better than no change), and oxynitrides, the interface's own dipole and the other properties are unchecked.", "properties": {"barrier for holes": {"bar": "missed, with an error in a change of 0.63 eV, where 0.5 was allowed and predicting no change gives 1.03", "least_change_taken_as_resolved": "0.65 eV"}}, "failed": {"barrier for electrons": "an error in a change of 1.63 eV, against a bar of 0.50 and 1.60 for predicting no change"}}, "caveats": ["The hybrid's gaps of these glasses can miss those of real films by about 2 eV either way. Silica's is 9.9 eV against a measured 8.9 (Afanas'ev and Stesmans, 2000), and MgO's barriers on GaN are 2.3 eV for holes and 0.1 for electrons, against a measured 1.2 and 2.8 (Supardan and colleagues, 2019)."], "caution": "Some of these results are doubtful; see the notes after them.", "quench_ps": 14.1, "partly_crystallised": false, "density_g_cm3": 6.5, "optical_permittivity_zz": 3.866, "gap_ev": {"r2scan": 4.14, "hse06": 5.282, "dielectric_dependent_pbe0": 6.106, "dielectric_dependent_pbe0_with_vibrations": 5.957}, "cations": {"Lu": {"anions_around": 6.19, "median_bond_angstrom": 2.236}, "Sc": {"anions_around": 5.619, "median_bond_angstrom": 2.084}}, "largest_force_left_ev_angstrom": 0.04, "structure_from_learned_potential": {"lattice_angstrom": [[11.257, 0.0, 0.0], [0.0, 11.257, 0.0], [0.0, 0.0, 11.257]], "sites_fractional": [["Lu", 0.0303, 0.8742, 0.0539], ["O", 0.8263, 0.6891, 0.4643], ["O", 0.5476, 0.4068, 0.5764], ["Lu", 0.3465, 0.7642, 0.5545], ["Sc", 0.682, 0.8148, 0.1485], ["O", 0.0764, 0.8001, 0.2245], ["O", 0.3256, 0.4812, 0.3553], ["Sc", 0.0851, 0.4068, 0.4171], ["O", 0.6976, 0.7493, 0.9539], ["O", 0.1974, 0.1695, 0.0357], ["O", 0.2693, 0.9415, 0.4889], ["O", 0.5196, 0.0311, 0.4578], ["O", 0.8579, 0.8774, 0.1385], ["O", 0.9671, 0.9266, 0.7035], ["Sc", 0.5552, 0.7488, 0.8366], ["Lu", 0.5581, 0.0065, 0.6473], ["Sc", 0.8051, 0.0642, 0.1117], ["O", 0.5037, 0.5725, 0.8776], ["Lu", 0.6677, 0.7642, 0.5153], ["Sc", 0.0379, 0.15, 0.8866], ["O", 0.3019, 0.6618, 0.1266], ["Lu", 0.8477, 0.623, 0.0112], ["Lu", 0.3152, 0.9373, 0.8266], ["Sc", 0.1061, 0.9481, 0.5935], ["O", 0.7203, 0.3752, 0.3731], ["O", 0.3215, 0.4259, 0.0028], ["O", 0.1025, 0.1249, 0.552], ["Sc", 0.3394, 0.6076, 0.9578], ["O", 0.6938, 0.9902, 0.7971], ["O", 0.3441, 0.3542, 0.7368], ["O", 0.2067, 0.8294, 0.6876], ["O", 0.8365, 0.1437, 0.4664], ["Lu", 0.4258, 0.6459, 0.2913], ["Lu", 0.0786, 0.7475, 0.7999], ["O", 0.3632, 0.2262, 0.5485], ["Sc", 0.371, 0.4299, 0.5206], ["O", 0.9165, 0.2085, 0.7636], ["O", 0.1723, 0.088, 0.2907], ["O", 0.0316, 0.5729, 0.3892], ["Sc", 0.345, 0.3884, 0.2017], ["Lu", 0.7436, 0.3269, 0.546], ["O", 0.456, 0.2302, 0.0212], ["Lu", 0.6998, 0.4889, 0.2228], ["Lu", 0.8331, 0.0604, 0.6617], ["Sc", 0.8255, 0.3389, 0.0042], ["Sc", 0.383, 0.8357, 0.0881], ["O", 0.6706, 0.9641, 0.0382], ["Lu", 0.5785, 0.1002, 0.9363], ["O", 0.7309, 0.194, 0.0029], ["O", 0.9343, 0.7719, 0.9203], ["Sc", 0.6866, 0.0294, 0.3987], ["Sc", 0.8293, 0.2502, 0.301], ["Lu", 0.1419, 0.6191, 0.236], ["Lu", 0.6097, 0.5099, 0.7223], ["O", 0.7794, 0.6588, 0.1954], ["O", 0.7161, 0.9399, 0.562], ["O", 0.0231, 0.9169, 0.4296], ["O", 0.4124, 0.9926, 0.9935], ["O", 0.4516, 0.1121, 0.7801], ["O", 0.3961, 0.7735, 0.9177], ["O", 0.1875, 0.5929, 0.8694], ["O", 0.7062, 0.4776, 0.0268], ["O", 0.5173, 0.7617, 0.1696], ["O", 0.0145, 0.2731, 0.3384], ["O", 0.7085, 0.1262, 0.252], ["O", 0.9995, 0.2755, 0.0145], ["O", 0.7162, 0.8668, 0.3299], ["O", 0.6554, 0.179, 0.6306], ["Sc", 0.2101, 0.2307, 0.6473], ["O", 0.6389, 0.6932, 0.6916], ["O", 0.3741, 0.2307, 0.2692], ["Sc", 0.0814, 0.2258, 0.1726], ["Sc", 0.1956, 0.8891, 0.3302], ["O", 0.1895, 0.3908, 0.5606], ["O", 0.9185, 0.4725, 0.9076], ["Sc", 0.5012, 0.2633, 0.6866], ["O", 0.04, 0.5813, 0.6817], ["O", 0.5879, 0.3421, 0.8217], ["O", 0.1572, 0.4054, 0.1881], ["O", 0.2652, 0.7258, 0.3691], ["O", 0.5026, 0.7054, 0.4511], ["O", 0.9344, 0.0215, 0.9633], ["O", 0.3342, 0.5789, 0.617], ["Lu", 0.3083, 0.2528, 0.8969], ["Lu", 0.8972, 0.7889, 0.3156], ["O", 0.5071, 0.4801, 0.1839], ["O", 0.4551, 0.8577, 0.7016], ["Sc", 0.9257, 0.5718, 0.5415], ["O", 0.7852, 0.4744, 0.6651], ["Lu", 0.3528, 0.1004, 0.4113], ["O", 0.9445, 0.1104, 0.2146], ["Lu", 0.5334, 0.4122, 0.9891], ["Lu", 0.9499, 0.3953, 0.7375], ["Sc", 0.7967, 0.8962, 0.909], ["Lu", 0.3416, 0.1044, 0.1331], ["O", 0.1719, 0.8635, 0.9334], ["O", 0.1268, 0.3466, 0.8103], ["O", 0.8444, 0.3718, 0.1741], ["O", 0.0267, 0.6019, 0.0858], ["Lu", 0.097, 0.4515, 0.9949], ["O", 0.9434, 0.3919, 0.5336], ["O", 0.2005, 0.111, 0.7918], ["Sc", 0.2109, 0.4963, 0.7159], ["Sc", 0.0187, 0.0982, 0.3922], ["O", 0.3367, 0.9393, 0.2265]]}, "structure_after_r2scan": {"lattice_angstrom": [[11.153, -0.211, -0.159], [-0.211, 11.356, 0.219], [-0.159, 0.219, 11.36]], "sites_fractional": [["Lu", 0.0349, 0.8763, 0.0526], ["O", 0.8262, 0.6865, 0.4652], ["O", 0.5484, 0.4114, 0.5785], ["Lu", 0.3458, 0.7643, 0.5556], ["Sc", 0.6801, 0.8116, 0.1402], ["O", 0.0723, 0.7953, 0.2247], ["O", 0.3339, 0.4832, 0.3587], ["Sc", 0.0735, 0.4035, 0.4278], ["O", 0.6988, 0.7505, 0.9542], ["O", 0.195, 0.1664, 0.0406], ["O", 0.2697, 0.9365, 0.4889], ["O", 0.5131, 0.0422, 0.4506], ["O", 0.8596, 0.8797, 0.1364], ["O", 0.9617, 0.936, 0.6953], ["Sc", 0.5562, 0.7475, 0.833], ["Lu", 0.5558, 0.0081, 0.639], ["Sc", 0.8075, 0.063, 0.11], ["O", 0.5048, 0.5705, 0.8759], ["Lu", 0.6732, 0.7654, 0.5181], ["Sc", 0.0378, 0.1583, 0.8914], ["O", 0.3002, 0.6545, 0.1294], ["Lu", 0.8485, 0.6242, 0.0091], ["Lu", 0.32, 0.9382, 0.8242], ["Sc", 0.1008, 0.94, 0.5916], ["O", 0.7156, 0.3667, 0.3679], ["O", 0.3245, 0.4222, 0.0074], ["O", 0.1141, 0.1168, 0.546], ["Sc", 0.3503, 0.6046, 0.9674], ["O", 0.6958, 0.9916, 0.791], ["O", 0.3456, 0.3519, 0.7388], ["O", 0.2018, 0.8267, 0.6932], ["O", 0.8365, 0.1343, 0.4609], ["Lu", 0.4254, 0.6547, 0.2969], ["Lu", 0.0874, 0.7352, 0.8135], ["O", 0.36, 0.2349, 0.5506], ["Sc", 0.3688, 0.4331, 0.526], ["O", 0.922, 0.2096, 0.7591], ["O", 0.1709, 0.0854, 0.2963], ["O", 0.0298, 0.5696, 0.391], ["Sc", 0.3464, 0.3951, 0.2064], ["Lu", 0.7342, 0.336, 0.5441], ["O", 0.4606, 0.2252, 0.0129], ["Lu", 0.7016, 0.4861, 0.2197], ["Lu", 0.8336, 0.0662, 0.6553], ["Sc", 0.8274, 0.3413, 0.0099], ["Sc", 0.3686, 0.8355, 0.081], ["O", 0.6727, 0.9623, 0.0302], ["Lu", 0.58, 0.0987, 0.9302], ["O", 0.7369, 0.1925, 0.9985], ["O", 0.9371, 0.7772, 0.9177], ["Sc", 0.6802, 0.0242, 0.39], ["Sc", 0.8276, 0.2465, 0.3023], ["Lu", 0.139, 0.6179, 0.2371], ["Lu", 0.6129, 0.512, 0.7234], ["O", 0.7806, 0.6586, 0.1919], ["O", 0.7094, 0.9424, 0.558], ["O", 0.0204, 0.9094, 0.4266], ["O", 0.4117, 0.9934, 0.9916], ["O", 0.4532, 0.1033, 0.7713], ["O", 0.4025, 0.7717, 0.918], ["O", 0.198, 0.5891, 0.8732], ["O", 0.7077, 0.4761, 0.0266], ["O", 0.5106, 0.7734, 0.1706], ["O", 0.0187, 0.2691, 0.3426], ["O", 0.7079, 0.1229, 0.2437], ["O", 0.9999, 0.2782, 0.0194], ["O", 0.7161, 0.865, 0.3268], ["O", 0.6538, 0.1847, 0.6303], ["Sc", 0.2074, 0.2273, 0.6486], ["O", 0.6428, 0.6955, 0.694], ["O", 0.37, 0.2321, 0.2648], ["Sc", 0.0869, 0.2261, 0.1781], ["Sc", 0.1921, 0.8877, 0.3309], ["O", 0.1849, 0.3911, 0.5683], ["O", 0.9165, 0.4756, 0.9068], ["Sc", 0.501, 0.2624, 0.6897], ["O", 0.0453, 0.5769, 0.6848], ["O", 0.5906, 0.343, 0.8228], ["O", 0.1584, 0.4077, 0.187], ["O", 0.2653, 0.7254, 0.3688], ["O", 0.5013, 0.714, 0.4572], ["O", 0.9385, 0.0234, 0.9642], ["O", 0.337, 0.5788, 0.6196], ["Lu", 0.3024, 0.2571, 0.9008], ["Lu", 0.8946, 0.7874, 0.3129], ["O", 0.5092, 0.4846, 0.1778], ["O", 0.4532, 0.8566, 0.7006], ["Sc", 0.9285, 0.5721, 0.5421], ["O", 0.7866, 0.4815, 0.6617], ["Lu", 0.3403, 0.1108, 0.4178], ["O", 0.9437, 0.1138, 0.2171], ["Lu", 0.5336, 0.4079, 0.9872], ["Lu", 0.9479, 0.3977, 0.7423], ["Sc", 0.7991, 0.901, 0.9057], ["Lu", 0.3474, 0.1034, 0.1318], ["O", 0.1835, 0.8548, 0.9429], ["O", 0.1272, 0.3503, 0.8218], ["O", 0.8466, 0.3729, 0.1776], ["O", 0.0293, 0.6035, 0.0796], ["Lu", 0.1005, 0.454, 0.9993], ["O", 0.9353, 0.3905, 0.5376], ["O", 0.1991, 0.1163, 0.7986], ["Sc", 0.2158, 0.4945, 0.7211], ["Sc", 0.0153, 0.0914, 0.3909], ["O", 0.316, 0.9332, 0.2102]]}, "notes_on_the_results": {"known_limit": "Against 12 measured cases on GaN and SiC, ten of this method's conduction edges were within about 0.8 eV, as often high as low. MgO's was about 3 eV too low, and that of an oxide of Al and Ti 1.5 eV too high. So a change in the barrier for electrons between insulators was no better than predicting none. "}, "run_times": ["r²SCAN and HSE06 on the channel's crystal in our DFT code (4 atoms): 11 s on 16 vCPUs (Intel Xeon).", "melt, quench and vibrations of the glass with PET-MAD, 6 runs (105 atoms): 1,645 to 2,265 s each on 4 vCPUs (AMD EPYC).", "r²SCAN relaxation of the glass in our DFT code, 6 runs (105 atoms): 235 to 772 s each on 16 vCPUs (AMD EPYC, Intel Xeon).", "levels of the glass in our DFT code, once with HSE06 and twice with dielectric-dependent PBE0, 6 runs (105 atoms): 438 to 767 s each on 16 vCPUs (AMD EPYC, Intel Xeon).", "melt and quench of the insulator on the channel with PET-MAD, 10 runs (287 atoms): 771 to 1,441 s each on 16 vCPUs (AMD EPYC, Intel Xeon).", "r²SCAN relaxation of the stack in our DFT code, 10 runs (377 atoms): 451 to 711 s each on 16 vCPUs (AMD EPYC, Intel Xeon)."]}